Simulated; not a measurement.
{"formula": "Sr2ZnSi2O7", "space_group": "P-42_1m", "property": "surface energy and band edges", "of": {"face": "(1 0 1)", "termination": "O (out of SiO3), with Sr at 0.30 Å, SiO2 (out of SiO3) at 1.27 Å and ZnO at 1.70 Å beneath it as cut"}, "method": {"name": "r²SCAN on a slab", "program": "dft", "known_error": "In our r²SCAN tests on ten faces, ionisation energies were 0.8 eV too low on average and up to 1.7 (MgO and ZnO), and seven faces' affinities 0.4 eV off on average and up to 1.2; the surface energy is untested."}, "notes": ["The band edges are the crystal's own, and leave out the face's states in the gap.", "The cut isn't flat, but goes round some atoms.", "The cut breaks 18.4 Sr–O (2.56 to 2.78 Å) and 2.6 Zn–O (1.95 Å) bonds per nm², for the two new faces together.", "The slab is bare and stoichiometric. A learned potential (PET-OMat) chose its cut and starting positions, from which r²SCAN relaxed it, with its middle held. A reconstruction may have been missed.", "The remaining notes are on the crystal's structure and ground state.", "The gap in r²SCAN is typically 20 to 30% too narrow, by our tests."], "caution": "Some of these results are doubtful; see the notes after them.", "structure": {"cell": {"a": 8.002, "c": 5.169}, "sites": [["Sr", "4e", 0.1655, 0.6655, 0.4931], ["Zn", "2a", 0, 0, 0], ["Si", "4e", 0.3613, 0.8613, 0.0529], ["O", "2c", 0, 0.5, 0.8393], ["O", "4e", 0.3603, 0.8603, 0.7432], ["O", "8f", 0.0799, 0.1903, 0.8012]], "relaxed_in": "r²SCAN", "starting_structure": "a calculated one from the Materials Project", "slab": {"atoms": 120, "thickness_A": 21.7, "surface_cell": {"a": 8.0, "b": 9.53, "gamma": 90.0}}}, "values": {"surface_energy_J_per_m2": 0.98, "ionisation_energy_eV": 5.93, "electron_affinity_eV": 1.33, "gap_at_face_eV": 4.15, "filled_surface_states_above_valence_top_eV": 0.33, "empty_surface_states_below_conduction_bottom_eV": 0.11, "tensile_surface_stress_averaged_over_directions_N_per_m": 0.1, "outer_atoms_move_out_from_slab_middle_A": {"O": -0.06}}, "ground_state": {"method": "r²SCAN", "program": "dft", "energy_above_hull_meV_per_atom": 0, "magnetic_order": "none"}, "notes_on_the_results": {"notes": ["The lowest of the face's empty states lies only 1.44 eV under the vacuum level, and so may reach well outside the face.", "A calculation of the band edges in HSE06 failed."]}, "run_times": {"this_property": ["The learned potential PET-OMat, first guess at the structure, which DFT may not use (24 atoms): 8 s on 4 vCPUs (Intel Xeon).", "The learned potential PET-OMat, screening and relaxations of candidate slabs, 3 runs (at most 128 atoms): from 3.4 min (1 face) to 12 min (12 faces) on 16 vCPUs, summing to 21 min.", "r²SCAN relaxation in a fixed cell, 6 runs (cell with vacuum): from 40 s (48 atoms, 8 k-points, 7 steps) to 92 s (120 atoms, 4 k-points, 6 steps) on 16 vCPUs (AMD EPYC), summing to 6.1 min.", "r²SCAN single point, 9 runs (cell with vacuum): from 21 s (48 atoms, 6 k-points) to 85 s (120 atoms, 9 k-points) on 16 vCPUs (AMD EPYC), summing to 5.4 min.", "r²SCAN single point, 4 runs: from 13 s (24 atoms, 36 k-points) to 55 s (48 atoms, 6 k-points, cell with vacuum) on 4 vCPUs, summing to 1.8 min.", "r²SCAN single point with band energies, 3 runs (cell with vacuum): from 77 s (72 atoms, 8 k-points, bands at 18 k-points) to 3.4 min (120 atoms, 9 k-points, bands at 14 k-points) on 16 vCPUs (AMD EPYC), summing to 6.2 min.", "r²SCAN single point with band energies, 2 runs (24 atoms, bands at 1 k-point): 11 s (16 k-points) and 17 s (36 k-points) on 4 vCPUs (AMD EPYC).", "HSE06 single point (24 atoms, 16 k-points): 10 s on 16 vCPUs (AMD EPYC).", "HSE06 single point, unfinished (72 atoms, 4 k-points, cell with vacuum): 5.0 h on 16 vCPUs (AMD EPYC).", "HSE06 single point, 2 runs (48 atoms, 6 k-points, cell with vacuum): 9.2 to 12 min each on 16 vCPUs (AMD EPYC).", "Together these used 96 vCPU-hours.", "These runs were for 3 cuts of its faces together."]}}